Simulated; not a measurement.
{"formula": "Mn3Sb(PO4)4", "space_group": "Cm", "property": "band gap and magnetic moments under pressure", "method": {"name": "r²SCAN+U (U = 1.7 eV on Mn), from cells of slightly less and more volume with the shape and atoms relaxed, at 0 K", "program": "dft", "known_error": "In our tests of r²SCAN on nine mostly stiff crystals without moments, the gap's dE/d ln V was on average 1.0 eV from the measured one and its dE/dP 7 meV per GPa, though a soft crystal's error per GPa can be many times that, and those tests say nothing of a magnet's slopes."}, "notes": ["The slopes leave out spin–orbit coupling, which can change them.", "The remaining notes are on the crystal's structure and ground state.", "In our tests on oxides, the gap in r²SCAN with a U missed measured ones by 0.5 eV on average, and was about as often too wide as too narrow.", "r²SCAN+U can choose the wrong magnetic order, or give one to a crystal that really has none."], "caution": "Some of these results are doubtful; see the notes after them.", "structure": {"cell": {"a": 9.775, "b": 12.173, "c": 9.841, "beta": 92.11}, "sites": [["Mn", "2a", 0, 0, 0], ["Mn", "2a", 0.4921, 0, 0.0058], ["Mn", "4b", 0.0825, 0.2498, 0.4378], ["Mn", "4b", 0.2515, 0.2502, 0.933], ["Sb", "2a", 0.3164, 0, 0.5044], ["Sb", "2a", 0.8343, 0, 0.5156], ["P", "2a", 0.1081, 0, 0.2999], ["P", "2a", 0.2324, 0, 0.8183], ["P", "2a", 0.5983, 0, 0.3211], ["P", "2a", 0.7305, 0, 0.8231], ["P", "4b", 0.3481, 0.2379, 0.6374], ["P", "4b", 0.4955, 0.25, 0.1146], ["O", "2a", 0.1391, 0, 0.1509], ["O", "2a", 0.1958, 0, 0.6604], ["O", "2a", 0.3879, 0, 0.838], ["O", "2a", 0.444, 0, 0.3542], ["O", "2a", 0.6071, 0, 0.1684], ["O", "2a", 0.6906, 0, 0.6707], ["O", "2a", 0.8879, 0, 0.8372], ["O", "2a", 0.9577, 0, 0.3216], ["O", "4b", 0.1502, 0.25, 0.0907], ["O", "4b", 0.1752, 0.4024, 0.391], ["O", "4b", 0.1654, 0.1007, 0.8821], ["O", "4b", 0.1677, 0.3995, 0.8936], ["O", "4b", 0.1878, 0.0956, 0.3836], ["O", "4b", 0.1964, 0.2402, 0.6087], ["O", "4b", 0.378, 0.2467, 0.7898], ["O", "4b", 0.4144, 0.1271, 0.5795], ["O", "4b", 0.4259, 0.3238, 0.5563], ["O", "4b", 0.4213, 0.1504, 0.0445], ["O", "4b", 0.4243, 0.3507, 0.0461], ["O", "4b", 0.4736, 0.2483, 0.2658]], "relaxed_in": "r²SCAN+U (U = 1.7 eV on Mn)", "starting_structure": "a calculated one from the Materials Project"}, "values": {"gap_slope_with_pressure_meV_per_GPa": null, "gap_slope_with_log_volume_eV": null, "least_direct_gap_slope_with_log_volume_eV": null, "log_moment_slope_with_log_volume": 0.06, "hydrostatic_bulk_modulus_GPa": 36.5}, "ground_state": {"method": "r²SCAN+U", "program": "dft", "energy_above_hull_meV_per_atom": 69, "band_gap_eV": 0.05, "band_gap_with_spin_orbit_eV": 0.05, "magnetic_order": "antiferromagnetic", "kind_of_order_is_decided_in_this_method": false}, "notes_on_the_results": {"notes": ["With 1% less and more volume (steps of 0.01 in ln V), and the shape and atoms relaxed, in the same magnetic order, the pressure changes by +0.34 and −0.39 GPa, which is a bulk modulus of 36.5 GPa. Each 1% of volume changes a by 0.42%, b by 0.19% and c by 0.40%, and the angles too.", "The r²SCAN+U gap falls under 0.05 eV, which counts as none, when squeezed, so no slope is given. From the squeezed cell to the stretched one, the conduction bands begin 0.012, 0.053 and 0.077 eV above the top of the valence bands.", "The integral of the spin density's size, which is 0.56 μB per atom, changes by −0.07% when squeezed and by +0.04% when stretched, so d ln m/d ln V is 0.06.", "Its elastic constants give a hydrostatic bulk modulus of 30.9 GPa instead, so the modulus and any slopes are rough.", "The remaining notes are on the crystal's structure and ground state.", "The magnetic order is undecided, since the lowest states are too close to rank with confidence.", "The ground state's band edges weren't searched for again with spin–orbit coupling, so its gap with that may be too wide."]}, "run_times": {"this_property": ["r²SCAN+U relaxation in a fixed cell, 9 runs (96 atoms, 90 k-points, spin-polarised): from 8.8 min (11 steps) to 63 min (12 steps) on 16 vCPUs, summing to 3.2 h.", "r²SCAN+U single point with band energies, 3 runs (96 atoms, 90 k-points, bands at 86 k-points, spin-polarised): 13 to 15 min each on 16 vCPUs (Intel Xeon), summing to 42 min.", "Together these used 63 vCPU-hours."]}}